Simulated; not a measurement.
{"formula": "SmNiGa2", "space_group": "Cmmm", "property": "plasma frequency and Fermi velocity", "method": {"name": "r²SCAN", "program": "Our DFT code and BoltzTraP2 26.3.1", "known_error": "In our tests on 28 metals, its plasma frequencies missed the measured ones by 13% in the median and were mostly too high, most of all in the magnets Fe and FeSn, at 1.7 and 2.6 times the measured."}, "notes": ["BoltzTraP2 interpolated the bands from 600 irreducible k-points. The sums over the Fermi surface are at 300 K, without spin–orbit coupling. The plasma frequency is Drude's, unscreened. All electrons are taken to have one mean free path λ, which isn't calculated. Correlations that make electrons heavier are left out.", "The remaining notes are on the crystal's structure and ground state.", "Sm is calculated as trivalent, with its 4f electrons held in the core, so their moment and levels are left out. Its PAW file is pslibrary's, regenerated with an added f projector that was set by agreement with VASP."], "caution": "The crystal's structure or ground state is in some doubt; see the notes after the results.", "values": {"plasma_frequency_eV": 4.69, "rms_fermi_velocity_1e5_m_per_s": 5.49, "resistivity_times_mean_free_path_1e-16_ohm_m2": 12.6, "lowest_plasma_frequency_eV": 2.34, "highest_plasma_frequency_eV": 5.7, "resistivity_times_mean_free_path_along_best_axis_1e-16_ohm_m2": 8.35, "resistivity_times_mean_free_path_along_worst_axis_1e-16_ohm_m2": 45.8}, "structure": {"cell": {"a": 4.137, "b": 17.349, "c": 4.1}, "sites": [["Sm", "4i", 0, 0.358, 0], ["Ni", "4j", 0, 0.0733, 0.5], ["Ga", "2a", 0, 0, 0], ["Ga", "2c", 0.5, 0, 0.5], ["Ga", "4j", 0, 0.2093, 0.5]], "relaxed_in": "r²SCAN", "starting_structure": "a calculated one from the Materials Project"}, "ground_state": {"method": "r²SCAN", "program": "our DFT code", "energy_above_hull_meV_per_atom": 0, "magnetic_order_without_4f_moments": "none"}, "notes_on_the_results": {"notes": ["The plasma frequency is 5.70 eV along c, 5.28 along a and 2.34 along b, with a root mean square of 4.69. On their own k-mesh, these sums have 0.51 states per eV and atom at the Fermi level.", "The resistivity times λ is 8.35 × 10⁻¹⁶ Ω m² along c, 10.4 along a and 45.8 along b, with a harmonic mean of 12.6.", "The remaining notes are on the crystal's structure and ground state.", "Learned potentials relaxed some other structures of this formula and put them higher, and DFT didn't calculate them, so one may still be lower."]}, "run_times": {"this_property": ["Our DFT code, r²SCAN single point with band energies (8 atoms, 320 k-points, bands at 102 k-points): 25 s on 4 vCPUs (AMD EPYC).", "Our DFT code, r²SCAN single point with band energies, 4 runs (8 atoms, 320 k-points): from 10 s to 13 s (both of those: bands at 320 k-points) on 16 vCPUs (AMD EPYC), summing to 46 s.", "BoltzTraP2, band interpolation and Boltzmann transport, 3 runs (8 atoms, 8 bands): from 5 s (102 irreducible k-points) to 5 s (600 irreducible k-points) on 4 vCPUs (AMD EPYC), summing to 15 s.", "Together these used 15 vCPU-minutes."]}}